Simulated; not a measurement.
{"formula": "Hf6Fe5Cu", "space_group": "Immm", "property": "Bader charges", "method": {"name": "r²SCAN, with Bader's analysis of the density", "program": "our DFT code", "known_error": "In our tests on over 100 crystals, our DFT code's and VASP's mean charges of an element differed by 0.01 e in the median, and by about 0.3 e at most, in perchlorates, where our DFT code's match a calculation with all the electrons."}, "notes": ["Sites are numbered by element in the order of the structure's list, and are given only where an element's atoms differ by 0.05 e or more.", "A Bader charge is not an oxidation state: in a salt it's usually smaller, and in an alloy it also counts how the atoms share the space.", "Our own script averages the atoms' charges, and gives any maximum of the density on a bond between two like atoms of a non-metal or metalloid to those atoms.", "Electrons between the atoms, as in an electride, count as an atom's unless the density has a maximum there.", "The values leave out spin–orbit coupling.", "The remaining notes are on the crystal's structure and ground state.", "r²SCAN puts the magnetic metals Cr, Fe and Co too low in energy beside many of their compounds, so one that has been made can seem unstable, most of all where that element is among its competing phases.", "r²SCAN can give a metal moments that are too large, or that the real one lacks, and can choose the wrong order."], "structure": {"cell": {"a": 4.481, "b": 6.247, "c": 13.44}, "sites": [["Hf", "4g", 0, 0.2454, 0], ["Hf", "8l", 0, 0.2518, 0.3313], ["Fe", "2b", 0, 0.5, 0.5], ["Fe", "4i", 0, 0, 0.1664], ["Fe", "4j", 0.5, 0, 0.3332], ["Cu", "2c", 0.5, 0.5, 0]], "relaxed_in": "r²SCAN", "starting_structure": "a calculated one from the Alexandria database"}, "values": {"mean_charges_e": {"Hf": 1.28, "Fe": -1.32, "Cu": -1.1}, "charges_of_unlike_sites_e": {"Fe1": -1.32, "Fe2": -1.27, "Fe3": -1.36}, "mean_basin_volumes_Å3": {"Hf": 14.1, "Fe": 17.4, "Cu": 16.5}}, "ground_state": {"method": "r²SCAN", "program": "our DFT code", "energy_above_hull_meV_per_atom": 78, "magnetic_order": "antiferromagnetic"}, "run_times": {"this_property": ["Our DFT code, r²SCAN single point with Bader charges (24 atoms, 252 k-points, spin-polarised): 4.6 min on 16 vCPUs (Intel Xeon)."]}}